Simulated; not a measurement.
{"formula": "K5Y2Si4O13F", "space_group": "P2_1/m", "property": "elastic stiffness", "method": {"name": "r²SCAN, from the stresses under small strains with the atoms relaxed, at 0 K", "program": "dft", "known_error": "In our tests of r²SCAN on semiconductors and insulators without moments, the bulk modulus was typically 6% from the measured one (167 crystals), and the shear modulus 4%, mostly too high (57)."}, "notes": ["The remaining notes are on the crystal's structure and ground state.", "The gap in r²SCAN is typically 20 to 30% too narrow, by our tests."], "caution": "Some of these results are doubtful; see the notes after them.", "structure": {"cell": {"a": 7.145, "b": 5.779, "c": 17.972, "beta": 92.45}, "sites": [["K", "2e", 0.0246, 0.25, 0.2502], ["K", "2e", 0.2932, 0.25, 0.6838], ["K", "2e", 0.2984, 0.25, 0.4949], ["K", "2e", 0.6284, 0.25, 0.8049], ["K", "2e", 0.7687, 0.25, 0.0107], ["Y", "2e", 0.0944, 0.25, 0.8691], ["Y", "2e", 0.8303, 0.25, 0.6099], ["Si", "2e", 0.2129, 0.25, 0.0766], ["Si", "2e", 0.4615, 0.25, 0.3261], ["Si", "2e", 0.5836, 0.25, 0.168], ["Si", "2e", 0.8362, 0.25, 0.4166], ["O", "2e", 0.1806, 0.25, 0.9865], ["O", "2e", 0.431, 0.25, 0.2343], ["O", "2e", 0.446, 0.25, 0.0917], ["O", "2e", 0.6891, 0.25, 0.3413], ["O", "2e", 0.7195, 0.25, 0.4921], ["O", "4f", 0.0441, 0.5161, 0.5929], ["O", "4f", 0.1268, 0.0179, 0.1126], ["O", "4f", 0.2931, 0.5173, 0.8283], ["O", "4f", 0.3739, 0.0146, 0.3558], ["F", "2e", 0.9592, 0.25, 0.742]], "relaxed_in": "r²SCAN", "starting_structure": "a calculated one from the Materials Project"}, "values": {"bulk_modulus_GPa": null, "shear_modulus_GPa": null, "young_modulus_GPa": null, "poisson_ratio": null, "elastically_stable": null, "elastic_constants_GPa": null, "density_g_per_cm3": 3.19}, "ground_state": {"method": "r²SCAN", "program": "dft", "energy_above_hull_meV_per_atom": 0, "magnetic_order": "none"}, "notes_on_the_results": {"notes": ["A strain of about 1% moves atoms by up to 0.19 Å, too far for the stresses to be taken as linear in it, so there are no reliable elastic constants. The crystal is very soft along that motion, or unstable. Atoms of the site O6, counting that element's sites in the structure's order, move furthest, one of them roughly along [110], under the strain ε₂ = −1%, ε₄ = +1.5% (x along a and y in the plane of a and b).", "A linear fit to the stresses all the same gives, in GPa, C₁₁ = 112, C₁₂ = 49.1, C₁₃ = 31.5, C₂₂ = 167, C₂₃ = 28.5, C₃₃ = 116, C₄₄ = 26.9, C₅₅ = 43.6, C₆₆ = 47.5, C₁₅ = 0.2, C₂₅ = −10.5, C₃₅ = −6.2, C₄₆ = −1.0 (atoms relaxed under strains of about 1%, x along a and y in the plane of a and b). Hill's mean of those gives a bulk modulus of 66.6 GPa and a shear modulus of 41.1 GPa. These numbers may be far off, and don't count as results."]}, "run_times": {"this_property": ["r²SCAN relaxation in a fixed cell for the elastic constants, 8 runs (50 atoms, 24 k-points): from 51 s (7 steps) to 2.0 min (9 steps) on 16 vCPUs (Intel Xeon), summing to 10 min."]}}